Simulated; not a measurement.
{"reaction": "ZrCl(OMe)3 → ZrCl(OMe)2 + OMe", "what": "Loss of OMe from chlorotrimethoxozirconium as a radical, in the gas", "ligands": {"OMe": "methoxo"}, "about": "Each species is calculated as one uncharged molecule in vacuum, in its lowest form found, whatever its form in a real solid, liquid or vapour. Molecules are chosen to fill series, and some have never been made.", "series": ["Loss of OMe from MCl(OMe)3 as a radical, in the gas", "Loss of X from ZrClX3 as a radical, in the gas", "Loss of OMe from Zr(OMe)3Z as a radical, in the gas", "Loss of OMe from Zr(OMe)ₙCl₄₋ₙ as a radical, in the gas"], "method": {"program": "The DFT code, in Gaussian basis sets, with all electrons and scalar relativity (X2C).", "structures": "Shapes, conformers and spins were searched with the learned potential OrbMol-v2. The lowest few of each spin were then relaxed in PBE0-D3(BJ), which also gave the harmonic vibrations. That used x2c-TZVPPall on C and H, and the energies' basis on other atoms.", "energies": "Single points on those structures, each with a search for lower electronic states, in x2c-TZVPPall (quadruple zeta from K on) with added diffuse functions, and with no counterpoise correction. Open shells are unrestricted, and so is a singlet where that lowers it. Each species has the spin that is lowest in ωB97M-V, which is the main method. ωB97M(2) is a double hybrid. Its second-order term can fail badly for a partly filled d shell, above all in the first row.", "CCSD(T)": "On restricted Hartree–Fock orbitals, in x2c-TZVPPall, plus MP2's change on going to x2c-QZVPPall with added diffuse functions. Hf to Hg instead have cc-pwCVTZ-PP and cc-pwCVQZ-PP, with core potentials. The valence is correlated, with any shells just under it, and the rest is frozen. It isn't extrapolated to a complete basis.", "thermal_terms": "An ideal gas at 1 bar, of rigid rotors with PBE0-D3(BJ)'s unscaled harmonic vibrations. The entropy of modes under about 100 cm⁻¹ is damped by Grimme's formula. Only one conformer counts, so entropies and free energies of floppy molecules are rough. All the methods share these terms, and the spin–orbit shift.", "charges_and_bond_orders": "Intrinsic charges and spin populations come from the DFT code's own form of intrinsic atomic orbitals, and bond orders are Wiberg–Mayer indices in similar orbitals.", "spin_orbit_coupling": "Its shift is that of self-consistent two-component PBE0, in a triple-zeta basis with spin–orbit core potentials on heavy atoms. A light degenerate radical has its first-order lowering instead, and a free F, Cl or Br atom has its hydride's shift plus that lowering (an atom's from the DFT code's built-in PBE atom)."}, "check_against_measurements": "This reaction counts as unchecked, as the check had too few cases like it. On 30 measured transition metals' bond enthalpies (nearly all to F, Cl or methyl, and none of them to Zr or Hf), ωB97M-V is off by a mean of 18 kJ/mol (4.8%), and passes the marks that were set beforehand.", "check_of_the_search": "Of 139 random reactions that were searched again, with 2.5 times the effort and other random starts, 0 of 263 species and 2 of 32 saddles came out over 4 kJ/mol lower. The largest fall in a barrier was 41 kJ/mol (13%). The reaction enthalpies moved by a mean of 0.1 kJ/mol (0.04%). That leaves out 1 whose repeat hadn't ended.", "products_less_reactants": {"enthalpy_at_298_K_kJ_per_mol": {"ωB97M-V": 469.6, "PBE0-D3(BJ)": 454.1, "r²SCAN-D4": 451.1, "ωB97M(2)": 474.5, "CCSD(T)": 478.8}, "agreement": "The 5 values agree on its sign. They span 28 kJ/mol, or 6% of ωB97M-V's.", "its_parts_kJ_per_mol": {"ωB97M-V electronic energy": 483.6, "spin–orbit shift": -0.8, "PBE0-D3(BJ) zero-point energy": -14.1, "heating to 298 K": 0.9}, "PBE0-D3(BJ)_entropy_at_298_K_J_per_mol_K": 176, "ωB97M-V_Gibbs_energy_at_1_bar_kJ_per_mol": {"298 K": 417, "500 K": 378, "700 K": 340}, "D3(BJ)_dispersion's_part_of_PBE0's_value_kJ_per_mol": 7.9}, "the_broken_bond_in_PBE0-D3(BJ)": {"ligand": "OMe", "distances_Å": {"Zr–O": 1.906}, "bond_order": 1.01, "relaxed_force_constant_N_per_m": 403, "ligand's_intrinsic_charge_e": -0.35, "ligand's_Bader_charge_e": -0.63, "electronic_energy_to_part_the_unrelaxed_fragments_kJ_per_mol": 501, "their_relaxation_afterwards_kJ_per_mol": {"the rest": -29, "the ligand": -5}}, "ceilings_on_the_rate": {"method": "A rough ceiling, as no path was searched: the equilibrium constant, times the rate at which the two products would rejoin if every collision of hard spheres 5 Å across did so, and at most kT/h. A barrier to rejoining, a change of spin or the need to line up makes the real rate lower, perhaps by powers of ten. It's the forward rate alone, in the high-pressure limit, so a small molecule at a reactor's pressure can be far slower, and a surface far faster. The rates aren't checked against measurements, and an error of 10 kJ/mol changes one 8-fold at 300 °C. The methods share their entropies, whose error can be tenfold too, and isn't in the spread.", "200 °C": {"log10_of_the_rate_per_s": {"ωB97M-V": -32.5, "PBE0-D3(BJ)": -30.8, "r²SCAN-D4": -30.4, "ωB97M(2)": -33.0, "CCSD(T)": -33.5}, "spread_across_methods_in_powers_of_ten": 3.1, "in_ωB97M-V": {"set_by": "the products' parting", "ΔH_kJ_per_mol": 468, "log10_of_the_prefactor_of_exp(−ΔH/RT)_per_s": 19.2}}, "300 °C": {"log10_of_the_rate_per_s": {"ωB97M-V": -23.4, "PBE0-D3(BJ)": -22.0, "r²SCAN-D4": -21.7, "ωB97M(2)": -23.8, "CCSD(T)": -24.2}, "spread_across_methods_in_powers_of_ten": 2.5, "in_ωB97M-V": {"set_by": "the products' parting", "ΔH_kJ_per_mol": 467, "log10_of_the_prefactor_of_exp(−ΔH/RT)_per_s": 19.2}}, "400 °C": {"log10_of_the_rate_per_s": {"ωB97M-V": -17.0, "PBE0-D3(BJ)": -15.8, "r²SCAN-D4": -15.5, "ωB97M(2)": -17.4, "CCSD(T)": -17.7}, "spread_across_methods_in_powers_of_ten": 2.1, "in_ωB97M-V": {"set_by": "the products' parting", "ΔH_kJ_per_mol": 466, "log10_of_the_prefactor_of_exp(−ΔH/RT)_per_s": 19.2}}}, "species": [{"species": "ZrCl(OMe)3", "name": "chlorotrimethoxozirconium", "formula": "C3H9ClO3Zr", "spin": "singlet", "starts_relaxed": {"by the learned potential": 32, "by DFT, until clearly higher": 1}, "in_PBE0-D3(BJ)": {"bonds_to_the_centre": [{"ligand": "Cl", "count": 1, "distances_Å": {"Zr–Cl": 2.393}, "bond_order": 0.84, "relaxed_force_constant_N_per_m": 197, "ligand's_intrinsic_charge_e": -0.47}, {"ligand": "OMe", "count": 3, "distances_Å": {"Zr–O": 1.906}, "bond_order": 1.01, "relaxed_force_constant_N_per_m": 403, "ligand's_intrinsic_charge_e": -0.35}], "angles_degrees": {"Cl–Zr–O": [109], "O–Zr–O": [110]}, "centre's_charge_e": {"intrinsic": 1.54, "Bader": 2.58}, "dipole_moment_D": 3.75, "highest_filled_level_eV": -8.05, "orbital_gap_eV": 7.62, "zero_point_energy_kJ_per_mol": 329.5, "entropy_at_298_K_J_per_mol_K": 491, "strongest_harmonic_infrared_bands_[cm⁻¹,km/mol]": [[535, 247], [1208, 1361], [1255, 187], [3015, 308], [3086, 182]], "atoms_Å": "Zr 0.000 0.000 0.000; Cl -1.405 -1.288 1.448; C -0.965 -0.293 -3.135; O -0.599 -0.202 -1.798; H -1.045 0.702 -3.582; H -0.224 -0.868 -3.699; H -1.934 -0.793 -3.229; C 3.132 -0.997 0.198; O 1.797 -0.617 0.151; H 3.760 -0.162 0.523; H 3.475 -1.325 -0.788; H 3.265 -1.823 0.902; C -0.107 3.192 0.803; O -0.092 1.836 0.504; H 0.897 3.539 1.066; H -0.461 3.773 -0.054; H -0.772 3.385 1.649"}}, {"species": "ZrCl(OMe)2", "name": "chlorodimethoxozirconium", "formula": "C2H6ClO2Zr", "spin": "doublet", "⟨S²⟩_in_ωB97M-V": 0.751, "starts_relaxed": {"by the learned potential": 32, "by DFT, until clearly higher": 1}, "in_PBE0-D3(BJ)": {"bonds_to_the_centre": [{"ligand": "Cl", "count": 1, "distances_Å": {"Zr–Cl": 2.383}, "bond_order": 0.86, "relaxed_force_constant_N_per_m": 198, "ligand's_intrinsic_charge_e": -0.47}, {"ligand": "OMe", "count": 2, "distances_Å": {"Zr–O": 1.901}, "bond_order": 1.06, "relaxed_force_constant_N_per_m": 405, "ligand's_intrinsic_charge_e": -0.34}], "angles_degrees": {"Cl–Zr–O": [121], "O–Zr–O": [118]}, "centre's_charge_e": {"intrinsic": 1.15, "Bader": 2.0}, "centre's_intrinsic_spin_population": 1.05, "dipole_moment_D": 3.6, "highest_filled_level_eV": -4.95, "orbital_gap_eV": 3.39, "zero_point_energy_kJ_per_mol": 219.9, "entropy_at_298_K_J_per_mol_K": 433, "strongest_harmonic_infrared_bands_[cm⁻¹,km/mol]": [[537, 104], [1200, 691], [1230, 255], [3022, 186], [3095, 105]], "atoms_Å": "Zr 0.000 0.000 0.000; Cl -1.209 -1.915 0.743; C 1.024 0.352 -3.108; O 0.569 0.163 -1.806; H 1.219 1.411 -3.298; H 1.950 -0.206 -3.269; H 0.278 0.000 -3.826; C 0.838 2.442 2.042; O 0.458 1.399 1.202; H 0.207 3.317 1.868; H 1.879 2.723 1.855; H 0.740 2.144 3.089"}}, {"species": "OMe", "name": "methoxyl radical", "formula": "CH3O", "smiles": "C[O]", "spin": "doublet", "⟨S²⟩_in_ωB97M-V": 0.754}], "run_times": ["search over shapes, conformers and spins, with the learned potential OrbMol-v2, 3 runs (5 to 17 atoms): 16 to 98 s each on 4 vCPUs (AMD EPYC).", "PBE0-D3(BJ) relaxations and vibrations, in the DFT code (17 atoms): 286 s on 8 vCPUs (AMD EPYC).", "single points in four functionals, with PBE0's charges and bond orders, in the DFT code (17 atoms): 128 s on 8 vCPUs (AMD EPYC).", "PBE0-D3(BJ) relaxations and vibrations, in the DFT code, 2 runs (5 to 12 atoms): 26 to 457 s each on 4 vCPUs (AMD EPYC).", "single points in four functionals, with PBE0's charges and bond orders, in the DFT code, 2 runs (5 to 12 atoms): 17 to 338 s each on 4 vCPUs (AMD EPYC).", "PBE0 single points without and with spin–orbit coupling, in the DFT code (17 atoms): 19 s on 8 vCPUs (AMD EPYC).", "CCSD(T) in a triple-zeta basis, and MP2 in a quadruple-zeta one, in the DFT code, 2 runs (12 to 17 atoms): 507 to 956 s each on 16 vCPUs (AMD EPYC).", "PBE0 single points without and with spin–orbit coupling, in the DFT code, 2 runs (5 to 12 atoms): 7 to 184 s each on 4 vCPUs (AMD EPYC).", "CCSD(T) in a triple-zeta basis, and MP2 in a quadruple-zeta one, in the DFT code (5 atoms): 16 s on 4 vCPUs (AMD EPYC).", "PBE0-D3(BJ) single points of the two unrelaxed fragments, in the DFT code (12 atoms): 32 s on 4 vCPUs (AMD EPYC)."]}